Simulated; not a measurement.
{"material": "amorphous Si₀.₉Al₀.₁O₁.₉₅ on 4H-SiC", "family": "amorphous insulators on GaN and silicon carbide", "design": {"channel": "4H-SiC", "host": "Si", "guest": "Al", "share": 0.1, "nitrogen": 0}, "what": "one periodic stack of amorphous Si₀.₉Al₀.₁O₁.₉₅ and 4H-SiC(0001), with two interfaces", "formula": "Al4C120H24O84Si153", "method": "Quenched from the melt with the learned potential PET-MAD, and partly relaxed in r²SCAN with the channel's inner planes held. The barriers use this stack's line-up, HSE06 edges for the channel, and dielectric-dependent PBE0 edges for the vibrating glass. The channel is two mirrored halves, whose backs are capped with hydrogen and face each other across a gap.", "check_against_measurements": {"summary": "Barriers for holes were compared with 18 photoemission values from three groups, mostly of simple oxides on GaN. A change of insulator within one group's values was 0.63 eV off, against 1.03 eV for predicting no change, but among the metal oxides alone it was hardly better than predicting no change. Barriers for electrons failed the same check (1.6 eV off, no better than no change), and oxynitrides, the interface's own dipole and the other properties are unchecked.", "properties": {"barrier for holes": {"bar": "missed, with an error in a change of 0.63 eV, where 0.5 was allowed and predicting no change gives 1.03", "least_change_taken_as_resolved": "0.65 eV"}}, "failed": {"barrier for electrons": "an error in a change of 1.63 eV, against a bar of 0.50 and 1.60 for predicting no change"}}, "known_limit": "Against 12 measured cases on GaN and SiC, ten of this method's conduction edges were within about 0.8 eV, as often high as low. MgO's was about 3 eV too low, and that of an oxide of Al and Ti 1.5 eV too high. So a change in the barrier for electrons between insulators was no better than predicting none.", "caveats": ["By our own rule, a cell is partly crystallised if its cations' strongest Bragg peak is over half a perfect crystal's. Glassy ones have 0.15 to 0.4 of it, and some lie between.", "The hybrid's gaps of these glasses can miss those of real films by about 2 eV either way. Silica's is 9.9 eV against a measured 8.9 (Afanas'ev and Stesmans, 2000), and MgO's barriers on GaN are 2.3 eV for holes and 0.1 for electrons, against a measured 1.2 and 2.8 (Supardan and colleagues, 2019)."], "against_photoemission": "This very pair wasn't compared. In the check's SiO₂ on 4H-SiC, the insulator's conduction edge over the channel's valence edge is 0.13 eV above one group's measured value, and the barrier for holes is 0.88 eV above one group's measured value. This design may miss by another amount.", "quench_ps": 13.8, "partly_crystallised": false, "strongest_bragg_peak_of_the_cations": 0.24, "barriers_ev": {"electrons": 1.659, "holes": 4.526}, "r2scan_gap_at_one_k_point_ev": 2.853, "largest_force_left_ev_angstrom": 0.084, "structure_from_learned_potential": {"lattice_angstrom": [[9.228, 5.328, 0.0], [-9.228, 5.328, 0.0], [0.0, 0.0, 45.052]], "sites_fractional": [["Si", 0.0003, 0.5016, 0.6058], ["Si", 0.168, 0.8304, 0.6091], ["Si", 0.0057, 0.0063, 0.6094], ["Si", 0.1678, 0.3346, 0.6069], ["Si", 0.3344, 0.6661, 0.6071], ["Si", 0.3341, 0.1689, 0.6075], ["Si", 0.5006, 0.4991, 0.6094], ["Si", 0.6745, 0.836, 0.6119], ["Si", 0.4987, 0.9999, 0.609], ["Si", 0.6659, 0.3311, 0.6074], ["Si", 0.8281, 0.6594, 0.6111], ["Si", 0.8324, 0.1715, 0.6088], ["C", 0.1689, 0.6684, 0.5926], ["C", 0.3319, 0.9993, 0.595], ["C", 0.1679, 0.1678, 0.593], ["C", 0.3352, 0.5003, 0.5943], ["C", 0.5052, 0.8345, 0.5963], ["C", 0.4997, 0.3333, 0.5937], ["C", 0.6675, 0.6686, 0.5957], ["C", 0.8363, 0.0035, 0.5964], ["C", 0.6651, 0.1644, 0.5941], ["C", 0.8328, 0.4995, 0.5936], ["C", 0.9989, 0.8323, 0.5975], ["C", 1.0, 0.3335, 0.594], ["Si", 0.1671, 0.6674, 0.5517], ["Si", 0.3329, 0.9997, 0.5527], ["Si", 0.1668, 0.1666, 0.5519], ["Si", 0.334, 0.5, 0.5524], ["Si", 0.5017, 0.8336, 0.5533], ["Si", 0.4998, 0.3335, 0.5524], ["Si", 0.6668, 0.6674, 0.5534], ["Si", 0.8335, 0.0003, 0.5533], ["Si", 0.6663, 0.1661, 0.5524], ["Si", 0.8329, 0.5004, 0.5523], ["Si", 0.9994, 0.8328, 0.5537], ["Si", 0.9997, 0.3329, 0.5521], ["C", 0.1667, 0.5, 0.5385], ["C", 0.3333, 0.8333, 0.5385], ["C", 0.1667, 1.0, 0.5385], ["C", 0.3333, 0.3333, 0.5385], ["C", 0.5, 0.6667, 0.5385], ["C", 0.5, 0.1667, 0.5385], ["C", 0.6667, 0.5, 0.5385], ["C", 0.8333, 0.8333, 0.5385], ["C", 0.6667, 1.0, 0.5385], ["C", 0.8333, 0.3333, 0.5385], ["C", 0.0, 0.6667, 0.5385], ["C", 0.0, 0.1667, 0.5385], ["Si", 0.1667, 0.5, 0.4965], ["Si", 0.3333, 0.8333, 0.4965], ["Si", 0.1667, 1.0, 0.4965], ["Si", 0.3333, 0.3333, 0.4965], ["Si", 0.5, 0.6667, 0.4965], ["Si", 0.5, 0.1667, 0.4965], ["Si", 0.6667, 0.5, 0.4965], ["Si", 0.8333, 0.8333, 0.4965], ["Si", 0.6667, 1.0, 0.4965], ["Si", 0.8333, 0.3333, 0.4965], ["Si", 0.0, 0.6667, 0.4965], ["Si", 0.0, 0.1667, 0.4965], ["C", 0.1667, 0.6667, 0.4825], ["C", 0.3333, 0.0, 0.4825], ["C", 0.1667, 0.1667, 0.4825], ["C", 0.3333, 0.5, 0.4825], ["C", 0.5, 0.8333, 0.4825], ["C", 0.5, 0.3333, 0.4825], ["C", 0.6667, 0.6667, 0.4825], ["C", 0.8333, 0.0, 0.4825], ["C", 0.6667, 0.1667, 0.4825], ["C", 0.8333, 0.5, 0.4825], ["C", 0.0, 0.8333, 0.4825], ["C", 0.0, 0.3333, 0.4825], ["Si", 0.1667, 0.6667, 0.4406], ["Si", 0.3333, 0.0, 0.4406], ["Si", 0.1667, 0.1667, 0.4406], ["Si", 0.3333, 0.5, 0.4406], ["Si", 0.5, 0.8333, 0.4406], ["Si", 0.5, 0.3333, 0.4406], ["Si", 0.6667, 0.6667, 0.4406], ["Si", 0.8333, 0.0, 0.4406], ["Si", 0.6667, 0.1667, 0.4406], ["Si", 0.8333, 0.5, 0.4406], ["Si", 0.0, 0.8333, 0.4406], ["Si", 0.0, 0.3333, 0.4406], ["C", 1.0, 0.5, 0.4268], ["C", 0.1667, 0.8333, 0.4268], ["C", 0.0, 0.0, 0.4268], ["C", 0.1667, 0.3333, 0.4268], ["C", 0.3333, 0.6667, 0.4268], ["C", 0.3333, 0.1667, 0.4268], ["C", 0.5, 0.5, 0.4268], ["C", 0.6667, 0.8333, 0.4268], ["C", 0.5, 1.0, 0.4268], ["C", 0.6667, 0.3333, 0.4268], ["C", 0.8333, 0.6667, 0.4268], ["C", 0.8333, 0.1667, 0.4268], ["Si", 1.0, 0.5, 0.3847], ["Si", 0.1667, 0.8333, 0.3847], ["Si", 0.0, 0.0, 0.3847], ["Si", 0.1667, 0.3333, 0.3847], ["Si", 0.3333, 0.6667, 0.3847], ["Si", 0.3333, 0.1667, 0.3847], ["Si", 0.5, 0.5, 0.3847], ["Si", 0.6667, 0.8333, 0.3847], ["Si", 0.5, 1.0, 0.3847], ["Si", 0.6667, 0.3333, 0.3847], ["Si", 0.8333, 0.6667, 0.3847], ["Si", 0.8333, 0.1667, 0.3847], ["C", 0.1667, 0.6667, 0.3707], ["C", 0.3333, 0.0, 0.3707], ["C", 0.1667, 0.1667, 0.3707], ["C", 0.3333, 0.5, 0.3707], ["C", 0.5, 0.8333, 0.3707], ["C", 0.5, 0.3333, 0.3707], ["C", 0.6667, 0.6667, 0.3707], ["C", 0.8333, 0.0, 0.3707], ["C", 0.6667, 0.1667, 0.3707], ["C", 0.8333, 0.5, 0.3707], ["C", 0.0, 0.8333, 0.3707], ["C", 0.0, 0.3333, 0.3707], ["H", 0.1667, 0.6667, 0.347], ["H", 0.3333, 0.0, 0.347], ["H", 0.1667, 0.1667, 0.347], ["H", 0.3333, 0.5, 0.347], ["H", 0.5, 0.8333, 0.347], ["H", 0.5, 0.3333, 0.347], ["H", 0.6667, 0.6667, 0.347], ["H", 0.8333, 0.0, 0.347], ["H", 0.6667, 0.1667, 0.347], ["H", 0.8333, 0.5, 0.347], ["H", 0.0, 0.8333, 0.347], ["H", 0.0, 0.3333, 0.347], ["Si", 0.9975, 0.5055, 0.0011], ["Si", 0.1657, 0.8358, 0.0005], ["Si", 0.0021, 0.0144, 0.9998], ["Si", 0.1629, 0.3421, 0.0008], ["Si", 0.3275, 0.6673, 0.0007], ["Si", 0.3253, 0.1675, 0.9999], ["Si", 0.4953, 0.5014, 0.0015], ["Si", 0.664, 0.8367, 0.9983], ["Si", 0.488, 0.9992, 0.9986], ["Si", 0.6612, 0.3348, 0.0005], ["Si", 0.8442, 0.6873, 0.998], ["Si", 0.8263, 0.1743, 0.9977], ["C", 0.1639, 0.669, 0.0154], ["C", 0.3298, 0.0036, 0.0143], ["C", 0.1662, 0.1769, 0.0147], ["C", 0.3311, 0.5042, 0.0152], ["C", 0.4964, 0.8357, 0.0124], ["C", 0.4957, 0.3337, 0.0139], ["C", 0.6677, 0.6716, 0.0123], ["C", 0.8296, 0.0062, 0.0118], ["C", 0.6598, 0.1661, 0.0133], ["C", 0.8305, 0.5076, 0.0121], ["C", 0.0047, 0.8468, 0.0149], ["C", 0.9929, 0.3351, 0.014], ["Si", 0.1662, 0.6669, 0.0564], ["Si", 0.3329, 0.0007, 0.0559], ["Si", 0.1668, 0.1683, 0.0561], ["Si", 0.3327, 0.5005, 0.0564], ["Si", 0.4995, 0.8339, 0.0552], ["Si", 0.499, 0.3328, 0.0559], ["Si", 0.6676, 0.668, 0.0552], ["Si", 0.8326, 0.0013, 0.055], ["Si", 0.6654, 0.1659, 0.0555], ["Si", 0.833, 0.5019, 0.0552], ["Si", 0.0011, 0.836, 0.056], ["Si", 0.9983, 0.3329, 0.0559], ["C", 0.1667, 0.5, 0.0697], ["C", 0.3333, 0.8333, 0.0697], ["C", 0.1667, 1.0, 0.0697], ["C", 0.3333, 0.3333, 0.0697], ["C", 0.5, 0.6667, 0.0697], ["C", 0.5, 0.1667, 0.0697], ["C", 0.6667, 0.5, 0.0697], ["C", 0.8333, 0.8333, 0.0697], ["C", 0.6667, 1.0, 0.0697], ["C", 0.8333, 0.3333, 0.0697], ["C", 0.0, 0.6667, 0.0697], ["C", 0.0, 0.1667, 0.0697], ["Si", 0.1667, 0.5, 0.1118], ["Si", 0.3333, 0.8333, 0.1118], ["Si", 0.1667, 1.0, 0.1118], ["Si", 0.3333, 0.3333, 0.1118], ["Si", 0.5, 0.6667, 0.1118], ["Si", 0.5, 0.1667, 0.1118], ["Si", 0.6667, 0.5, 0.1118], ["Si", 0.8333, 0.8333, 0.1118], ["Si", 0.6667, 1.0, 0.1118], ["Si", 0.8333, 0.3333, 0.1118], ["Si", 0.0, 0.6667, 0.1118], ["Si", 0.0, 0.1667, 0.1118], ["C", 0.1667, 0.6667, 0.1258], ["C", 0.3333, 0.0, 0.1258], ["C", 0.1667, 0.1667, 0.1258], ["C", 0.3333, 0.5, 0.1258], ["C", 0.5, 0.8333, 0.1258], ["C", 0.5, 0.3333, 0.1258], ["C", 0.6667, 0.6667, 0.1258], ["C", 0.8333, 0.0, 0.1258], ["C", 0.6667, 0.1667, 0.1258], ["C", 0.8333, 0.5, 0.1258], ["C", 0.0, 0.8333, 0.1258], ["C", 0.0, 0.3333, 0.1258], ["Si", 0.1667, 0.6667, 0.1677], ["Si", 0.3333, 0.0, 0.1677], ["Si", 0.1667, 0.1667, 0.1677], ["Si", 0.3333, 0.5, 0.1677], ["Si", 0.5, 0.8333, 0.1677], ["Si", 0.5, 0.3333, 0.1677], ["Si", 0.6667, 0.6667, 0.1677], ["Si", 0.8333, 0.0, 0.1677], ["Si", 0.6667, 0.1667, 0.1677], ["Si", 0.8333, 0.5, 0.1677], ["Si", 0.0, 0.8333, 0.1677], ["Si", 0.0, 0.3333, 0.1677], ["C", 1.0, 0.5, 0.1815], ["C", 0.1667, 0.8333, 0.1815], ["C", 0.0, 0.0, 0.1815], ["C", 0.1667, 0.3333, 0.1815], ["C", 0.3333, 0.6667, 0.1815], ["C", 0.3333, 0.1667, 0.1815], ["C", 0.5, 0.5, 0.1815], ["C", 0.6667, 0.8333, 0.1815], ["C", 0.5, 1.0, 0.1815], ["C", 0.6667, 0.3333, 0.1815], ["C", 0.8333, 0.6667, 0.1815], ["C", 0.8333, 0.1667, 0.1815], ["Si", 1.0, 0.5, 0.2236], ["Si", 0.1667, 0.8333, 0.2236], ["Si", 0.0, 0.0, 0.2236], ["Si", 0.1667, 0.3333, 0.2236], ["Si", 0.3333, 0.6667, 0.2236], ["Si", 0.3333, 0.1667, 0.2236], ["Si", 0.5, 0.5, 0.2236], ["Si", 0.6667, 0.8333, 0.2236], ["Si", 0.5, 1.0, 0.2236], ["Si", 0.6667, 0.3333, 0.2236], ["Si", 0.8333, 0.6667, 0.2236], ["Si", 0.8333, 0.1667, 0.2236], ["C", 0.1667, 0.6667, 0.2375], ["C", 0.3333, 0.0, 0.2375], ["C", 0.1667, 0.1667, 0.2375], ["C", 0.3333, 0.5, 0.2375], ["C", 0.5, 0.8333, 0.2375], ["C", 0.5, 0.3333, 0.2375], ["C", 0.6667, 0.6667, 0.2375], ["C", 0.8333, 0.0, 0.2375], ["C", 0.6667, 0.1667, 0.2375], ["C", 0.8333, 0.5, 0.2375], ["C", 0.0, 0.8333, 0.2375], ["C", 0.0, 0.3333, 0.2375], ["H", 0.1667, 0.6667, 0.2613], ["H", 0.3333, 0.0, 0.2613], ["H", 0.1667, 0.1667, 0.2613], ["H", 0.3333, 0.5, 0.2613], ["H", 0.5, 0.8333, 0.2613], ["H", 0.5, 0.3333, 0.2613], ["H", 0.6667, 0.6667, 0.2613], ["H", 0.8333, 0.0, 0.2613], ["H", 0.6667, 0.1667, 0.2613], ["H", 0.8333, 0.5, 0.2613], ["H", 0.0, 0.8333, 0.2613], ["H", 0.0, 0.3333, 0.2613], ["Si", 0.564, 0.5317, 0.8583], ["Si", 0.2682, 0.0083, 0.7376], ["O", 0.579, 0.6777, 0.8452], ["O", 0.0617, 0.1325, 0.7913], ["O", 0.7009, 0.851, 0.6488], ["O", 0.0206, 0.0609, 0.9644], ["O", 0.2116, 0.2527, 0.9205], ["O", 0.4048, 0.825, 0.6975], ["O", 0.1559, 0.3683, 0.9647], ["O", 0.1518, 0.9495, 0.7954], ["O", 0.2991, 0.1526, 0.9639], ["Si", 0.6176, 0.8075, 0.9276], ["O", 0.0448, 0.9927, 0.8407], ["Si", 0.3378, 0.8631, 0.8653], ["O", 0.888, 0.849, 0.6925], ["O", 0.6651, 0.8378, 0.9621], ["Si", 0.7625, 0.7676, 0.7707], ["O", 0.8283, 0.1923, 0.6448], ["O", 0.6025, 0.6176, 0.7716], ["O", 0.482, 0.3515, 0.9169], ["O", 0.7154, 0.3533, 0.7974], ["O", 0.7517, 0.9191, 0.9066], ["Si", 0.18, 0.1864, 0.6575], ["O", 0.3975, 0.0834, 0.7092], ["O", 0.7843, 0.3675, 0.9116], ["Si", 0.232, 0.2658, 0.7266], ["O", 0.7053, 0.5597, 0.8769], ["Al", 0.7971, 0.5472, 0.9067], ["O", 0.6079, 0.2527, 0.7456], ["O", 0.5538, 0.6401, 0.9187], ["O", 0.748, 0.9107, 0.7654], ["Si", 0.4845, 0.7806, 0.722], ["Si", 0.6175, 0.9353, 0.7766], ["O", 0.1739, 0.8032, 0.6458], ["O", 0.0721, 0.3839, 0.7909], ["Si", 0.4328, 0.5201, 0.76], ["O", 0.1255, 0.873, 0.7228], ["O", 0.1409, 0.521, 0.9151], ["Si", 0.5934, 0.3081, 0.8235], ["Si", 0.4592, 0.9678, 0.9262], ["O", 0.2, 0.2136, 0.6925], ["O", 0.4588, 0.9875, 0.9625], ["O", 0.3938, 0.4003, 0.7336], ["O", 0.6491, 0.3121, 0.9644], ["O", 0.3129, 0.657, 0.6433], ["O", 0.9974, 0.1146, 0.882], ["Si", 0.9959, 0.519, 0.7075], ["O", 0.1622, 0.2856, 0.8373], ["O", 0.2737, 0.1732, 0.8726], ["O", 0.6621, 0.3317, 0.6429], ["O", 0.7541, 0.9562, 0.8479], ["Si", 0.0218, 0.9738, 0.8055], ["O", 0.1704, 0.3218, 0.6432], ["Al", 0.458, 0.9882, 0.6814], ["O", 0.109, 0.9661, 0.9225], ["Si", 0.949, 0.7752, 0.7157], ["Si", 0.1215, 0.1434, 0.8583], ["O", 0.3244, 0.4171, 0.7873], ["O", 0.6456, 0.0895, 0.7889], ["O", 0.6237, 0.7839, 0.7058], ["Si", 0.1671, 0.6501, 0.6559], ["O", 0.5447, 0.8314, 0.8053], ["O", 0.406, 0.45, 0.8752], ["O", 0.9161, 0.6146, 0.7053], ["Si", 0.7141, 0.2472, 0.9408], ["O", 0.991, 0.6615, 0.9098], ["O", 0.2283, 0.1322, 0.7446], ["O", 0.0435, 0.5129, 0.7415], ["O", 0.507, 0.4901, 0.6452], ["O", 0.3034, 0.6459, 0.9644], ["O", 0.0329, 0.0394, 0.6458], ["O", 0.4884, 0.9993, 0.6446], ["O", 0.8113, 0.1963, 0.9605], ["O", 0.9492, 0.4631, 0.8696], ["O", 0.8006, 0.1711, 0.8814], ["O", 0.816, 0.0555, 0.6917], ["Si", 0.5676, 0.2394, 0.7113], ["O", 0.4829, 0.8528, 0.8613], ["Si", 0.1589, 0.1094, 0.9418], ["O", 0.5571, 0.4337, 0.83], ["O", 0.8591, 0.7485, 0.746], ["Si", 0.8238, 0.0332, 0.8797], ["Si", 0.0759, 0.5875, 0.891], ["O", 0.5978, 0.384, 0.6961], ["Si", 0.0223, 0.366, 0.7564], ["O", 0.4842, 0.8334, 0.9219], ["Al", 0.6478, 0.47, 0.6608], ["Si", 0.3422, 0.3068, 0.8962], ["Si", 0.1618, 0.3052, 0.8016], ["Si", 0.8043, 0.1936, 0.6798], ["O", 0.3147, 0.1704, 0.6442], ["O", 0.0124, 0.508, 0.9646], ["O", 0.718, 0.5478, 0.9389], ["Si", 0.7069, 0.2427, 0.7718], ["O", 0.4713, 0.4847, 0.966], ["O", 0.5988, 0.1233, 0.9193], ["O", 0.1083, 0.3017, 0.7377], ["O", 0.6665, 0.2835, 0.8537], ["O", 0.35, 0.9862, 0.7664], ["O", 0.3188, 0.9214, 0.8328], ["O", 0.1962, 0.7036, 0.8695], ["Al", 0.0378, 0.8005, 0.9402], ["Si", 0.7594, 0.8839, 0.6834], ["O", 0.8493, 0.2599, 0.7559], ["O", 0.3974, 0.6348, 0.7427], ["Si", 0.7961, 0.3142, 0.8763], ["O", 0.3525, 0.9459, 0.8974], ["O", 0.529, 0.9086, 0.7464], ["Si", 0.3207, 0.0064, 0.8023], ["O", 0.8679, 0.8257, 0.8], ["O", 0.6352, 0.1491, 0.6922], ["O", 0.0194, 0.5169, 0.6417], ["O", 0.8923, 0.7473, 0.9645], ["O", 0.8985, 0.3517, 0.6952], ["Si", 0.1564, 0.5099, 0.9507], ["O", 0.803, 0.6292, 0.6465], ["Si", 0.5547, 0.5046, 0.9354], ["O", 0.1705, 0.8216, 0.965], ["O", 0.1474, 0.6088, 0.6903], ["O", 0.4415, 0.1721, 0.8112], ["Si", 0.5899, 0.8299, 0.8397]]}, "structure_after_r2scan": {"lattice_angstrom": [[9.228, 5.328, 0.0], [-9.228, 5.328, 0.0], [0.0, 0.0, 45.052]], "sites_fractional": [["Si", 0.0005, 0.4987, 0.6058], ["Si", 0.1683, 0.8279, 0.6091], ["Si", 0.0057, 0.0029, 0.609], ["Si", 0.1684, 0.332, 0.607], ["Si", 0.3351, 0.6635, 0.6069], ["Si", 0.3349, 0.1662, 0.6071], ["Si", 0.5014, 0.4963, 0.6095], ["Si", 0.6755, 0.8331, 0.6114], ["Si", 0.4995, 0.9975, 0.6087], ["Si", 0.6666, 0.3284, 0.6072], ["Si", 0.8284, 0.6565, 0.611], ["Si", 0.8332, 0.1684, 0.6084], ["C", 0.1692, 0.666, 0.5927], ["C", 0.3325, 0.9969, 0.595], ["C", 0.1683, 0.1656, 0.593], ["C", 0.3358, 0.4979, 0.5945], ["C", 0.5057, 0.8321, 0.5963], ["C", 0.5006, 0.3311, 0.5937], ["C", 0.668, 0.6661, 0.5957], ["C", 0.8367, 0.001, 0.5962], ["C", 0.6659, 0.162, 0.594], ["C", 0.8336, 0.4972, 0.5936], ["C", 0.9992, 0.8297, 0.5976], ["C", 0.0008, 0.3314, 0.5942], ["Si", 0.1671, 0.667, 0.5517], ["Si", 0.3329, 0.9992, 0.5527], ["Si", 0.1668, 0.1664, 0.5519], ["Si", 0.3342, 0.4995, 0.5525], ["Si", 0.5019, 0.8331, 0.5532], ["Si", 0.4999, 0.3331, 0.5523], ["Si", 0.6668, 0.6668, 0.5534], ["Si", 0.8336, 0.9998, 0.5532], ["Si", 0.6663, 0.1657, 0.5524], ["Si", 0.8331, 0.4999, 0.5523], ["Si", 0.9995, 0.8322, 0.5536], ["Si", 0.9999, 0.3326, 0.5522], ["C", 0.1667, 0.5, 0.5385], ["C", 0.3333, 0.8333, 0.5385], ["C", 0.1667, 1.0, 0.5385], ["C", 0.3333, 0.3333, 0.5385], ["C", 0.5, 0.6667, 0.5385], ["C", 0.5, 0.1667, 0.5385], ["C", 0.6667, 0.5, 0.5385], ["C", 0.8333, 0.8333, 0.5385], ["C", 0.6667, 1.0, 0.5385], ["C", 0.8333, 0.3333, 0.5385], ["C", 0.0, 0.6667, 0.5385], ["C", 0.0, 0.1667, 0.5385], ["Si", 0.1667, 0.5, 0.4965], ["Si", 0.3333, 0.8333, 0.4965], ["Si", 0.1667, 1.0, 0.4965], ["Si", 0.3333, 0.3333, 0.4965], ["Si", 0.5, 0.6667, 0.4965], ["Si", 0.5, 0.1667, 0.4965], ["Si", 0.6667, 0.5, 0.4965], ["Si", 0.8333, 0.8333, 0.4965], ["Si", 0.6667, 1.0, 0.4965], ["Si", 0.8333, 0.3333, 0.4965], ["Si", 0.0, 0.6667, 0.4965], ["Si", 0.0, 0.1667, 0.4965], ["C", 0.1667, 0.6667, 0.4825], ["C", 0.3333, 0.0, 0.4825], ["C", 0.1667, 0.1667, 0.4825], ["C", 0.3333, 0.5, 0.4825], ["C", 0.5, 0.8333, 0.4825], ["C", 0.5, 0.3333, 0.4825], ["C", 0.6667, 0.6667, 0.4825], ["C", 0.8333, 0.0, 0.4825], ["C", 0.6667, 0.1667, 0.4825], ["C", 0.8333, 0.5, 0.4825], ["C", 0.0, 0.8333, 0.4825], ["C", 0.0, 0.3333, 0.4825], ["Si", 0.1667, 0.6667, 0.4406], ["Si", 0.3333, 0.0, 0.4406], ["Si", 0.1667, 0.1667, 0.4406], ["Si", 0.3333, 0.5, 0.4406], ["Si", 0.5, 0.8333, 0.4406], ["Si", 0.5, 0.3333, 0.4406], ["Si", 0.6667, 0.6667, 0.4406], ["Si", 0.8333, 0.0, 0.4406], ["Si", 0.6667, 0.1667, 0.4406], ["Si", 0.8333, 0.5, 0.4406], ["Si", 0.0, 0.8333, 0.4406], ["Si", 0.0, 0.3333, 0.4406], ["C", 1.0, 0.5, 0.4268], ["C", 0.1667, 0.8333, 0.4268], ["C", 0.0, 0.0, 0.4268], ["C", 0.1667, 0.3333, 0.4268], ["C", 0.3333, 0.6667, 0.4268], ["C", 0.3333, 0.1667, 0.4268], ["C", 0.5, 0.5, 0.4268], ["C", 0.6667, 0.8333, 0.4268], ["C", 0.5, 1.0, 0.4268], ["C", 0.6667, 0.3333, 0.4268], ["C", 0.8333, 0.6667, 0.4268], ["C", 0.8333, 0.1667, 0.4268], ["Si", 1.0, 0.5, 0.3847], ["Si", 0.1667, 0.8333, 0.3847], ["Si", 0.0, 0.0, 0.3847], ["Si", 0.1667, 0.3333, 0.3847], ["Si", 0.3333, 0.6667, 0.3847], ["Si", 0.3333, 0.1667, 0.3847], ["Si", 0.5, 0.5, 0.3847], ["Si", 0.6667, 0.8333, 0.3847], ["Si", 0.5, 1.0, 0.3847], ["Si", 0.6667, 0.3333, 0.3847], ["Si", 0.8333, 0.6667, 0.3847], ["Si", 0.8333, 0.1667, 0.3847], ["C", 0.1667, 0.6667, 0.3707], ["C", 0.3333, 0.0, 0.3707], ["C", 0.1667, 0.1667, 0.3707], ["C", 0.3333, 0.5, 0.3707], ["C", 0.5, 0.8333, 0.3707], ["C", 0.5, 0.3333, 0.3707], ["C", 0.6667, 0.6667, 0.3707], ["C", 0.8333, 0.0, 0.3707], ["C", 0.6667, 0.1667, 0.3707], ["C", 0.8333, 0.5, 0.3707], ["C", 0.0, 0.8333, 0.3707], ["C", 0.0, 0.3333, 0.3707], ["H", 0.1667, 0.6667, 0.347], ["H", 0.3333, 0.0, 0.347], ["H", 0.1667, 0.1667, 0.347], ["H", 0.3333, 0.5, 0.347], ["H", 0.5, 0.8333, 0.347], ["H", 0.5, 0.3333, 0.347], ["H", 0.6667, 0.6667, 0.347], ["H", 0.8333, 0.0, 0.347], ["H", 0.6667, 0.1667, 0.347], ["H", 0.8333, 0.5, 0.347], ["H", 0.0, 0.8333, 0.347], ["H", 0.0, 0.3333, 0.347], ["Si", 0.998, 0.5024, 0.0011], ["Si", 0.1657, 0.8324, 0.0006], ["Si", 0.0021, 0.0106, 0.9997], ["Si", 0.1637, 0.3387, 0.0009], ["Si", 0.328, 0.6644, 0.0007], ["Si", 0.3257, 0.1646, 0.9999], ["Si", 0.4963, 0.4989, 0.0015], ["Si", 0.6647, 0.8337, 0.9986], ["Si", 0.4888, 0.9958, 0.9985], ["Si", 0.6612, 0.3301, 0.0003], ["Si", 0.8432, 0.6834, 0.9979], ["Si", 0.8278, 0.1709, 0.9984], ["C", 0.1643, 0.6665, 0.0153], ["C", 0.3304, 0.0009, 0.014], ["C", 0.1662, 0.1736, 0.0146], ["C", 0.3321, 0.5016, 0.015], ["C", 0.497, 0.8331, 0.0123], ["C", 0.4963, 0.3312, 0.0136], ["C", 0.6676, 0.6689, 0.0125], ["C", 0.8301, 0.0032, 0.0119], ["C", 0.6603, 0.1629, 0.0134], ["C", 0.8303, 0.5041, 0.0117], ["C", 0.0044, 0.8434, 0.0146], ["C", 0.9941, 0.333, 0.0142], ["Si", 0.1663, 0.6665, 0.0564], ["Si", 0.3329, 0.0002, 0.0558], ["Si", 0.1668, 0.1679, 0.0561], ["Si", 0.3329, 0.5001, 0.0563], ["Si", 0.4994, 0.8332, 0.0553], ["Si", 0.499, 0.3322, 0.0558], ["Si", 0.6675, 0.6674, 0.0552], ["Si", 0.8328, 0.0007, 0.0551], ["Si", 0.6652, 0.1651, 0.0555], ["Si", 0.8328, 0.5012, 0.0551], ["Si", 0.0011, 0.8355, 0.0559], ["Si", 0.9985, 0.3325, 0.0559], ["C", 0.1667, 0.5, 0.0697], ["C", 0.3333, 0.8333, 0.0697], ["C", 0.1667, 1.0, 0.0697], ["C", 0.3333, 0.3333, 0.0697], ["C", 0.5, 0.6667, 0.0697], ["C", 0.5, 0.1667, 0.0697], ["C", 0.6667, 0.5, 0.0697], ["C", 0.8333, 0.8333, 0.0697], ["C", 0.6667, 1.0, 0.0697], ["C", 0.8333, 0.3333, 0.0697], ["C", 0.0, 0.6667, 0.0697], ["C", 0.0, 0.1667, 0.0697], ["Si", 0.1667, 0.5, 0.1118], ["Si", 0.3333, 0.8333, 0.1118], ["Si", 0.1667, 1.0, 0.1118], ["Si", 0.3333, 0.3333, 0.1118], ["Si", 0.5, 0.6667, 0.1118], ["Si", 0.5, 0.1667, 0.1118], ["Si", 0.6667, 0.5, 0.1118], ["Si", 0.8333, 0.8333, 0.1118], ["Si", 0.6667, 1.0, 0.1118], ["Si", 0.8333, 0.3333, 0.1118], ["Si", 0.0, 0.6667, 0.1118], ["Si", 0.0, 0.1667, 0.1118], ["C", 0.1667, 0.6667, 0.1258], ["C", 0.3333, 0.0, 0.1258], ["C", 0.1667, 0.1667, 0.1258], ["C", 0.3333, 0.5, 0.1258], ["C", 0.5, 0.8333, 0.1258], ["C", 0.5, 0.3333, 0.1258], ["C", 0.6667, 0.6667, 0.1258], ["C", 0.8333, 0.0, 0.1258], ["C", 0.6667, 0.1667, 0.1258], ["C", 0.8333, 0.5, 0.1258], ["C", 0.0, 0.8333, 0.1258], ["C", 0.0, 0.3333, 0.1258], ["Si", 0.1667, 0.6667, 0.1677], ["Si", 0.3333, 0.0, 0.1677], ["Si", 0.1667, 0.1667, 0.1677], ["Si", 0.3333, 0.5, 0.1677], ["Si", 0.5, 0.8333, 0.1677], ["Si", 0.5, 0.3333, 0.1677], ["Si", 0.6667, 0.6667, 0.1677], ["Si", 0.8333, 0.0, 0.1677], ["Si", 0.6667, 0.1667, 0.1677], ["Si", 0.8333, 0.5, 0.1677], ["Si", 0.0, 0.8333, 0.1677], ["Si", 0.0, 0.3333, 0.1677], ["C", 1.0, 0.5, 0.1815], ["C", 0.1667, 0.8333, 0.1815], ["C", 0.0, 0.0, 0.1815], ["C", 0.1667, 0.3333, 0.1815], ["C", 0.3333, 0.6667, 0.1815], ["C", 0.3333, 0.1667, 0.1815], ["C", 0.5, 0.5, 0.1815], ["C", 0.6667, 0.8333, 0.1815], ["C", 0.5, 1.0, 0.1815], ["C", 0.6667, 0.3333, 0.1815], ["C", 0.8333, 0.6667, 0.1815], ["C", 0.8333, 0.1667, 0.1815], ["Si", 1.0, 0.5, 0.2236], ["Si", 0.1667, 0.8333, 0.2236], ["Si", 0.0, 0.0, 0.2236], ["Si", 0.1667, 0.3333, 0.2236], ["Si", 0.3333, 0.6667, 0.2236], ["Si", 0.3333, 0.1667, 0.2236], ["Si", 0.5, 0.5, 0.2236], ["Si", 0.6667, 0.8333, 0.2236], ["Si", 0.5, 1.0, 0.2236], ["Si", 0.6667, 0.3333, 0.2236], ["Si", 0.8333, 0.6667, 0.2236], ["Si", 0.8333, 0.1667, 0.2236], ["C", 0.1667, 0.6667, 0.2375], ["C", 0.3333, 0.0, 0.2375], ["C", 0.1667, 0.1667, 0.2375], ["C", 0.3333, 0.5, 0.2375], ["C", 0.5, 0.8333, 0.2375], ["C", 0.5, 0.3333, 0.2375], ["C", 0.6667, 0.6667, 0.2375], ["C", 0.8333, 0.0, 0.2375], ["C", 0.6667, 0.1667, 0.2375], ["C", 0.8333, 0.5, 0.2375], ["C", 0.0, 0.8333, 0.2375], ["C", 0.0, 0.3333, 0.2375], ["H", 0.1667, 0.6667, 0.2613], ["H", 0.3333, 0.0, 0.2613], ["H", 0.1667, 0.1667, 0.2613], ["H", 0.3333, 0.5, 0.2613], ["H", 0.5, 0.8333, 0.2613], ["H", 0.5, 0.3333, 0.2613], ["H", 0.6667, 0.6667, 0.2613], ["H", 0.8333, 0.0, 0.2613], ["H", 0.6667, 0.1667, 0.2613], ["H", 0.8333, 0.5, 0.2613], ["H", 0.0, 0.8333, 0.2613], ["H", 0.0, 0.3333, 0.2613], ["Si", 0.5703, 0.5175, 0.8585], ["Si", 0.2759, 0.9963, 0.7368], ["O", 0.5921, 0.6656, 0.8451], ["O", 0.071, 0.1179, 0.7911], ["O", 0.7056, 0.8453, 0.6486], ["O", 0.0209, 0.0549, 0.9641], ["O", 0.2125, 0.2456, 0.92], ["O", 0.4157, 0.8165, 0.6973], ["O", 0.1571, 0.3625, 0.9646], ["O", 0.1571, 0.93, 0.7947], ["O", 0.2995, 0.1487, 0.9639], ["Si", 0.6249, 0.8005, 0.9279], ["O", 0.0596, 0.9797, 0.8403], ["Si", 0.3442, 0.8498, 0.8649], ["O", 0.8957, 0.8393, 0.6923], ["O", 0.6681, 0.8337, 0.9623], ["Si", 0.7718, 0.756, 0.7703], ["O", 0.8302, 0.1845, 0.6447], ["O", 0.6119, 0.6047, 0.7703], ["O", 0.485, 0.3424, 0.9177], ["O", 0.7193, 0.3372, 0.7976], ["O", 0.7593, 0.912, 0.9068], ["Si", 0.1802, 0.1798, 0.657], ["O", 0.4059, 0.0736, 0.709], ["O", 0.7887, 0.3553, 0.912], ["Si", 0.237, 0.2516, 0.7261], ["O", 0.7107, 0.5426, 0.877], ["Al", 0.8025, 0.5345, 0.9071], ["O", 0.618, 0.2413, 0.7452], ["O", 0.5684, 0.6351, 0.9182], ["O", 0.7569, 0.8991, 0.7651], ["Si", 0.4928, 0.7674, 0.7215], ["Si", 0.625, 0.9205, 0.7766], ["O", 0.1744, 0.7994, 0.646], ["O", 0.0837, 0.3717, 0.7909], ["Si", 0.4416, 0.5058, 0.7589], ["O", 0.1346, 0.8611, 0.7215], ["O", 0.1446, 0.5138, 0.9151], ["Si", 0.5973, 0.292, 0.8236], ["Si", 0.4645, 0.9575, 0.9262], ["O", 0.1986, 0.1988, 0.6924], ["O", 0.459, 0.9791, 0.9621], ["O", 0.4006, 0.3842, 0.7328], ["O", 0.6451, 0.2987, 0.9642], ["O", 0.3133, 0.6531, 0.6431], ["O", 0.0044, 0.1001, 0.8808], ["Si", 0.0039, 0.5092, 0.7075], ["O", 0.1752, 0.2713, 0.8366], ["O", 0.2831, 0.1629, 0.8735], ["O", 0.6631, 0.3268, 0.6427], ["O", 0.7591, 0.9452, 0.8481], ["Si", 0.0305, 0.9589, 0.8053], ["O", 0.1711, 0.3167, 0.6435], ["Al", 0.4653, 0.9781, 0.6811], ["O", 0.1105, 0.9602, 0.9223], ["Si", 0.9573, 0.7649, 0.7151], ["Si", 0.1321, 0.1299, 0.858], ["O", 0.3346, 0.4032, 0.7864], ["O", 0.6514, 0.0747, 0.7883], ["O", 0.6338, 0.7738, 0.7056], ["Si", 0.168, 0.6464, 0.6557], ["O", 0.5547, 0.8171, 0.8053], ["O", 0.4123, 0.4406, 0.8753], ["O", 0.9205, 0.6018, 0.7057], ["Si", 0.7157, 0.2362, 0.9414], ["O", 0.9948, 0.6542, 0.91], ["O", 0.2333, 0.1179, 0.7441], ["O", 0.0525, 0.5013, 0.7414], ["O", 0.5083, 0.4855, 0.6453], ["O", 0.3032, 0.6414, 0.9643], ["O", 0.0324, 0.0341, 0.6456], ["O", 0.4904, 0.9957, 0.6444], ["O", 0.8146, 0.1897, 0.9611], ["O", 0.951, 0.4551, 0.8701], ["O", 0.8135, 0.1643, 0.881], ["O", 0.8241, 0.0464, 0.6916], ["Si", 0.5765, 0.231, 0.7109], ["O", 0.4846, 0.8316, 0.861], ["Si", 0.1596, 0.1033, 0.9419], ["O", 0.5597, 0.4164, 0.8305], ["O", 0.8741, 0.7431, 0.7461], ["Si", 0.8315, 0.0234, 0.8795], ["Si", 0.0791, 0.5802, 0.8912], ["O", 0.6056, 0.3759, 0.6962], ["Si", 0.0315, 0.355, 0.7566], ["O", 0.4897, 0.8232, 0.9215], ["Al", 0.6486, 0.4639, 0.6606], ["Si", 0.3465, 0.2984, 0.8968], ["Si", 0.1727, 0.2912, 0.801], ["Si", 0.8122, 0.1842, 0.6797], ["O", 0.3157, 0.1664, 0.6438], ["O", 0.0135, 0.5028, 0.9644], ["O", 0.7229, 0.5334, 0.9391], ["Si", 0.7135, 0.2291, 0.7718], ["O", 0.4771, 0.4841, 0.9657], ["O", 0.6065, 0.1115, 0.9191], ["O", 0.1161, 0.2891, 0.7381], ["O", 0.6698, 0.2662, 0.8538], ["O", 0.3575, 0.9746, 0.7656], ["O", 0.3281, 0.9064, 0.8319], ["O", 0.1984, 0.6934, 0.8691], ["Al", 0.036, 0.795, 0.9405], ["Si", 0.7676, 0.875, 0.6827], ["O", 0.8588, 0.249, 0.7569], ["O", 0.405, 0.6186, 0.7413], ["Si", 0.8004, 0.3029, 0.8767], ["O", 0.3603, 0.9353, 0.8967], ["O", 0.5325, 0.8895, 0.7469], ["Si", 0.3269, 0.9909, 0.8016], ["O", 0.8746, 0.8129, 0.8001], ["O", 0.6435, 0.1402, 0.6919], ["O", 0.0197, 0.5136, 0.6419], ["O", 0.8882, 0.7423, 0.9641], ["O", 0.9084, 0.341, 0.6955], ["Si", 0.1574, 0.5041, 0.9509], ["O", 0.8026, 0.624, 0.6464], ["Si", 0.5615, 0.4973, 0.9357], ["O", 0.1681, 0.8168, 0.9651], ["O", 0.1536, 0.6041, 0.6902], ["O", 0.4458, 0.1568, 0.8109], ["Si", 0.5968, 0.8151, 0.8398]]}, "definitions": "The barrier for holes is the channel's valence edge less the insulator's, and that for electrons is the insulator's conduction edge less the channel's. By our own rule, the glass's valence edge passes over one filled level for every 20 anions, which in oxides usually puts it 0.2 to 0.7 eV under the highest, and with nitrogen can put it further. Its conduction edge passes over up to as many empty levels that are spread over fewer than ten atoms.", "run_times": ["r²SCAN and HSE06 on the channel's crystal (8 atoms): 8 s on 16 vCPUs (Intel Xeon).", "melt, quench and vibrations of the glass with PET-MAD, 6 runs (118 atoms): 2,426 to 2,746 s each on 4 vCPUs (AMD EPYC).", "r²SCAN relaxation of the glass in the DFT code, 6 runs (118 atoms): 82 to 181 s each on 16 vCPUs (AMD EPYC, Intel Xeon).", "levels of the glass in the DFT code, once with HSE06 and twice with dielectric-dependent PBE0, 6 runs (118 atoms): 219 to 574 s each on 16 vCPUs (AMD EPYC, Intel Xeon).", "melt and quench of the insulator on the channel with PET-MAD, 10 runs (289 atoms): 1,073 to 1,762 s each on 16 vCPUs (AMD EPYC).", "r²SCAN relaxation of the stack in the DFT code, 10 runs (385 atoms): 147 to 280 s each on 16 vCPUs (AMD EPYC)."]}